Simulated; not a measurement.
{"formula": "RbMoO3(IO3)", "space_group": "Pna2_1", "property": "point defect", "of": {"defect": "Ni on Mo's site"}, "method": {"name": "r²SCAN supercell at one k-point, searched from several starting structures in PBEsol, corrected for its size, and set against HSE06's band edges", "program": "VASP 6.6.1, with our DFT code for the band edges and the permittivity, and pydefect 0.10.1 for the correction", "known_error": "Twenty-nine levels of Ti to Cu, nearly all in tetrahedral semiconductors, were 0.2 eV from measured ones on average, but both in gaps of over 3.5 eV were 0.8 too high; formation energies were 0.5 eV off for Schottky and Frenkel pairs, nearly all in halides, and a like calculation of neutral oxygen vacancies was 0.8 eV off."}, "notes": ["Charges from +2 to −4 were calculated, in a supercell of 72 atoms whose images lie 10.7 Å apart. There, at one mean-value k-point, away from Γ, VASP relaxed 31 defect structures with PBEsol, and then, with r²SCAN, the best at each charge that the defect held. A relaxation stops, often at its first step in the second functional, once it is predicted to gain under 4 meV more in the first or 8 meV in the second, and that gain is counted. One that runs out of steps may have up to 50 meV left. The size correction (after Kumagai and Oba) uses a static permittivity of 9 to 22 by axis.", "Only the nearest neighbours are listed, so longer bonds may be left out.", "The remaining notes are on the crystal's structure and ground state.", "The gap in r²SCAN is typically 20 to 30% too narrow, by our tests."], "caution": "Some of these results are doubtful; see the notes after them.", "values": {"stable_charges": null, "transition_levels": null, "formation_energy_with_fermi_level_at_valence_band_top_eV": null, "formation_energy_with_fermi_level_in_mid_gap_eV": null}, "structure": {"cell": {"a": 7.744, "b": 10.315, "c": 7.38}, "sites": [["Rb", "4a", 0.0198, 0.1193, 0], ["Mo", "4a", 0.0073, 0.4697, 0.2326], ["I", "4a", 0.2219, 0.7407, 0.0678], ["O", "4a", 0.0611, 0.5183, 0.9744], ["O", "4a", 0.0717, 0.1556, 0.5623], ["O", "4a", 0.1319, 0.6516, 0.6687], ["O", "4a", 0.1359, 0.6596, 0.2705], ["O", "4a", 0.2016, 0.3916, 0.2653], ["O", "4a", 0.2193, 0.39, 0.684]], "relaxed_in": "r²SCAN", "starting_structure": "a measured one from the Crystallography Open Database"}, "ground_state": {"method": "r²SCAN", "program": "our DFT code", "energy_above_hull_meV_per_atom": 0, "magnetic_order": "none"}, "notes_on_the_results": {"notes": ["The band edges are HSE06's, by our DFT code, 3.8 eV apart. Aligned by the mean electrostatic potential, HSE06's valence-band top lies 0.61 eV below r²SCAN's, and its conduction-band bottom 0.32 eV above r²SCAN's, whose gap is 2.83 eV with the supercell's settings. These values leave out spin–orbit coupling, which hardly changes the ground state's gap. Unless it is said below, a deep level stays put while those edges move, so its depth changes by that edge's shift.", "The defect's levels aren't settled, since at a charge of +2 and −4 the whole cell rearranged. Started from the same rearrangement, the perfect supercell gains nothing that matters in PBEsol, so the rearrangement is the defect's own, and reaches too far for this cell.", "The study goes on without counting those runs of the defect, so none of the numbers below is settled. That leaves no calculated state at a charge of −4, though one there may be stable. It may lie far lower, so any formation energy below may be far too high, and any charge beyond those that were calculated is a guess. As the Fermi level rises through the gap, the defect's charge goes from +2 to +1, then 0, then −1, then −3. (+2/+1) lies 0.56 eV above the valence-band top and 3.20 eV below the conduction-band bottom. (+1/0) lies 1.02 eV above the valence-band top and 2.73 eV below the conduction-band bottom. (0/−1) lies 1.97 eV above the valence-band top and 1.78 eV below the conduction-band bottom. (−1/−3) lies 2.53 eV above the valence-band top and 1.23 eV below the conduction-band bottom. It takes more than one electron at once (negative U), and there the charge −2 lies 0.66 eV higher.", "At a charge of −3, with one unpaired electron and 75% of the atoms' spin on one Ni, it has 5 O at 1.83 to 2.08 Å, where Mo had 4 O at 1.72 to 2.01 Å, and one I atom has moved 0.8 Å towards the defect's site. At a charge of −1, with one unpaired electron and 70% of the atoms' spin on one Ni, it has 6 O at 1.86 to 2.03 Å, where Mo had 4 O at 1.72 to 2.01 Å, and lies 0.4 Å off the site, and 2 O atoms have moved 0.7 to 0.8 Å off their sites, and two O have formed a bond of 1.41 Å. At a charge of 0, with two unpaired electrons and 90% of the atoms' spin on one Ni and two O, it has 6 O at 1.84 to 2.20 Å, where Mo had 4 O at 1.72 to 2.01 Å, and lies 0.5 Å off the site, and one O atom has moved 1.2 Å off its site, and two O have formed a bond of 1.31 Å. At a charge of +1, with one unpaired electron and 73% of the atoms' spin on two O, it has 6 O at 1.82 to 1.97 Å, where Mo had 4 O at 1.72 to 2.01 Å, and lies 0.5 Å off the site, and 2 O atoms have moved 0.7 to 0.8 Å off their sites, and two O have formed a bond of 1.30 Å. At a charge of +2, with two unpaired electrons and 78% of the atoms' spin on three O, it has 6 O at 1.82 to 1.99 Å, where Mo had 4 O at 1.72 to 2.01 Å, and lies 0.6 Å off the site, and 2 O atoms have moved 0.7 to 0.8 Å off their sites, and two O have formed a bond of 1.29 Å.", "Formation energy, not settled: 1.53 eV with the Fermi level in mid-gap (−0.05 eV at the valence-band top and −2.71 eV at the conduction-band bottom), with chemical potentials, counted from the elements at 0 K, of −2.65 eV for Ni and −8.38 eV for Mo, in equilibrium with I₂ gas at 1000 K and 1 bar, solid Rb₂Mo₃O₁₀ from the Materials Project, solid RbIO₃ from the Materials Project and solid Rb₂Ni₇O₁₄ (structure by analogy). By these energies the crystal can't form from I₂ and O₂ at 1000 K and 1 bar (−1.06 eV for I and −1.10 eV for O), so the growth that needs the least of those gases is taken, whether or not it is the best. Where the energy is below zero, the defect would form until it had moved the Fermi level.", "At a charge of −1 the defect can capture a hole from the valence-band top, which frees 1.97 eV. Its luminescence isn't settled, since its levels aren't, so these numbers are only for information. The atoms then move, by 4.8 amu^½ Å in mass-weighted distance, and give 0.96 eV to phonons, so the emission peaks at 1.02 eV. Of that relaxation, 0.31 eV is the correction for the cell's size, mostly for the ions' polarisation beyond it. The motion and its forces are only those within the cell. By the forces that set off that motion, the phonons' mean energy is 65 meV, and so the Huang–Rhys factor is 15. That makes the band 0.59 eV wide at half its height in the cold, and 0.64 eV at 300 K. The two states' parabolas cross 0.27 eV up, which is the classical barrier to capture without light. Any error in HSE06's gap passes into these energies.", "At a charge of +2 and −4 at least one starting structure didn't settle, or rearranged the whole cell, and is left out. Where Ni has a partly filled d or f shell, its levels are less sure, since r²SCAN misplaces such a shell. The spin isn't settled, since with no unpaired electrons the charge of +2 lies only about 0.01 eV higher than with two; and with three unpaired electrons the charge of +1 lies only about 0.04 eV higher than with one; and with three unpaired electrons the charge of −1 lies only about 0.01 eV higher than with one.", "These further numbers aren't settled. States at a charge of +2 and −4 aren't counted, since the whole cell rearranged. If they are counted, then by r²SCAN's own states, at +2, +1, 0, −1, −2, −3 and −4, (−3/−4) lies 0.21 eV below the conduction-band bottom, and the uncounted state at a charge of +2 misses being stable by 0.70 eV."]}, "run_times": {"this_property": ["Our DFT code, r²SCAN single point (36 atoms, 3×3×3 k-mesh): 49 s on 4 vCPUs (Intel Xeon).", "Our DFT code, HSE06 single point with band energies (36 atoms, 3×3×3 k-mesh, bands at 2 k-points): 3.5 min on 32 vCPUs (Intel Xeon).", "Our DFT code, r²SCAN single point with band energies (36 atoms, 32 k-points, bands at 4 k-points): 21 s on 16 vCPUs (Intel Xeon).", "Our DFT code, r²SCAN DFPT Γ-point phonons, permittivity and Born charges with their ground state (36 atoms, 36 k-points, further k-points of its own for the field's response): 7.3 min on 16 vCPUs (Intel Xeon).", "pydefect, finite-size charge corrections, 41 runs: 2 to 3 s each on 4 vCPUs, summing to 87 s.", "Its runs, timed or not, include those on the perfect crystal, and any on an element, but not those behind its hull of competing phases."]}}